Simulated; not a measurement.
{"formula": "Rb3SmTb2Te6", "space_group": "C2/m", "property": "band gap", "method": {"name": "HSE06, without phonons or spin–orbit coupling, but for the values that name the coupling", "program": "our DFT code", "known_error": "In our tests on six semiconductors with 4f electrons in the core, HSE06's gap was narrower than the measured one, mostly an edge of absorption, by 0.35 eV on average and by up to 0.6."}, "notes": ["HSE06's band edges were sought on its k-mesh, at points where the ground state's bands lie at or near their edges, and where its own levels pointed to a narrower gap. So a place that symmetry doesn't fix is usually taken from those bands, and is only rough.", "Real 4f levels can lie within the gap, and absorb light below it.", "Coordinates of k are in the reciprocal axes of the conventional cell.", "The remaining notes are on the crystal's structure and ground state.", "Sm and Tb are calculated as trivalent, with their 4f electrons held in the core, so those moments and levels are left out. Their PAW files are pslibrary's, regenerated with an added f projector that was set by agreement with VASP.", "Sm's empty 4f level may really lie below the conduction band, and narrow the gap.", "The ground state's values with spin–orbit coupling are our DFT code's without it, plus the changes that VASP finds in r²SCAN, since our DFT code can't add it with our PAW files that hold 4f electrons in the core."], "caution": "The crystal's structure or ground state is in some doubt; see the notes after the results.", "values": {"band_gap_eV": 1.92, "gap_type": "indirect", "valence_top_at": "Γ", "conduction_bottom_at": "zone-boundary point k = (0, 1, 0)", "least_direct_gap_eV": 2.55, "least_direct_gap_at": "near k = (0, 0.87, 0)", "band_gap_with_spin_orbit_eV": 1.62, "least_direct_gap_with_spin_orbit_eV": 2.43}, "structure": {"cell": {"a": 7.818, "b": 13.541, "c": 8.832, "beta": 107.16}, "sites": [["Rb", "2a", 0, 0, 0], ["Rb", "4g", 0, 0.3346, 0], ["Sm", "2d", 0, 0.5, 0.5], ["Tb", "4h", 0, 0.1669, 0.5], ["Te", "4i", 0.2307, 0, 0.7031], ["Te", "8j", 0.2364, 0.3315, 0.7037]], "relaxed_in": "r²SCAN+rVV10", "starting_structure": "a calculated one from the Alexandria database"}, "ground_state": {"method": "r²SCAN+rVV10", "program": "our DFT code", "energy_above_hull_meV_per_atom": 0, "band_gap_eV": 1.55, "band_gap_with_spin_orbit_eV": 1.25, "magnetic_order_without_4f_moments": "none"}, "notes_on_the_results": {"notes": ["The gap with spin–orbit coupling is HSE06's, less the 0.30 eV that the coupling takes from the gap in VASP's r²SCAN on this structure. That is only an estimate, and may be too wide, since VASP's band edges weren't searched for. The least direct gap with it is estimated in the same way. The coupling can't be added in our DFT code, since our PAW files with 4f electrons in the core are only scalar-relativistic.", "The remaining notes are on the crystal's structure and ground state.", "The ground state's band edges weren't searched for again with spin–orbit coupling, so its gap with that may be too wide."]}, "run_times": {"this_property": ["Our DFT code, HSE06 single point with band energies (12 atoms, 3×3×3 k-mesh, bands at 8 k-points): 6.0 min on 16 vCPUs (Intel Xeon)."]}}